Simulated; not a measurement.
{"formula": "ZnHSe", "space_group": "C2/m", "property": "spin–orbit splittings at the band edges", "method": {"name": "r²SCAN with spin–orbit coupling", "program": "dft", "known_error": "In our tests on 11 semiconductors with no atom heavier than tellurium, r²SCAN's split-off energies were typically 5% under the measured ones (in Carrier and Wei, arXiv:cond-mat/0403409), while its gaps are usually too narrow, and its spin splittings have had only one test against measurement (Sakano et al., arXiv:1205.3005)."}, "notes": ["The bands, and so the gap, were made self-consistent with spin–orbit coupling, with no atom moved.", "The crystal has an inversion, which with time reversal keeps every level twofold, so no band's spins are split.", "The remaining notes are on the crystal's structure and ground state.", "The gap in r²SCAN+rVV10 is typically 20 to 30% too narrow, by our tests."], "caution": "Some of these results are doubtful; see the notes after them.", "values": {"r²SCAN_gap_without_the_coupling_eV": 2.39, "r²SCAN_gap_with_the_coupling_eV": 2.28, "valence_top_at": "Γ", "conduction_bottom_at": "Γ", "valence_spin_splitting_meV": 0, "valence_spin_splitting_coefficient_α_eV_Å": 0, "conduction_spin_splitting_meV": 0, "conduction_spin_splitting_coefficient_α_eV_Å": 0}, "structure": {"cell": {"a": 6.965, "b": 4.02, "c": 8.983, "beta": 103.94}, "sites": [["Zn", "4i", 0.1325, 0, 0.3917], ["H", "4i", 0.0509, 0, 0.9935], ["Se", "4i", 0.2271, 0, 0.6928]], "relaxed_in": "r²SCAN+rVV10", "starting_structure": "a calculated one from the Alexandria database"}, "ground_state": {"method": "r²SCAN+rVV10", "program": "dft", "energy_above_hull_meV_per_atom": 105, "magnetic_order": "none"}, "notes_on_the_results": {"notes": ["Without the coupling, the valence edge at Γ has three levels within 538 meV. With it, the second pair of levels there lies 191 meV lower than the first, and the third 711 meV lower. The closest fit to one threefold level has a split-off energy of 354 meV. That doesn't count as a value, since levels so far apart may be unrelated, and fit by chance.", "Without the coupling, the conduction edge isn't a threefold level that lies clear of the other bands, so it gets no split-off energy.", "The remaining notes are on the crystal's structure and ground state.", "The crystal's relaxation began in space group P-1 with 6 atoms in the primitive cell, and ended within 0.03 Å of the higher symmetry of space group C2/m."]}, "run_times": {"this_property": ["r²SCAN single point, 2 runs (6 atoms): 8 s (96 k-points) and 27 s (324 k-points) on 4 vCPUs (Intel Xeon).", "r²SCAN single point with band energies, 2 runs (6 atoms, 96 k-points): 11 s (bands at 7 k-points) and 19 s (bands at 232 k-points) on 4 vCPUs (Intel Xeon).", "r²SCAN+SOC single point with band energies (6 atoms, 96 k-points, with a search for the band edges over many further k-points): 10 s on 16 vCPUs (Intel Xeon).", "Together these used 7.0 vCPU-minutes."]}}